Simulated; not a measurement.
{"formula": "AcBrCl2", "space_group": "Pm", "property": "electric field gradients and quadrupole couplings", "method": {"name": "r²SCAN+rVV10", "program": "dft", "known_error": "In our tests on 74 crystals, 83 quadrupole couplings of various elements lay typically 10% from the measured ones, and within 25% four times in five, though small ones can be far off."}, "notes": ["The gradients are for atoms at rest. Vzz is the tensor's principal value of largest size. A coupling is the size of eQVzz/h, for the isotope's tabulated quadrupole moment Q (Stone, IAEA, INDC(NDS)-0833, 2021). A site's number counts its element's sites in the structure's order.", "We haven't compared a gradient at Ac1 and Ac2 with measurement, so the known error doesn't cover it.", "The values leave out spin–orbit coupling.", "The remaining notes are on the crystal's structure and ground state.", "The gap of a halide in r²SCAN+rVV10 is typically 25 to 35% too narrow, by our tests.", "With spin–orbit coupling a gap in r²SCAN+rVV10 is usually too narrow, so it needn't be nearer the real one than the gap without."], "caution": "Some of these results are doubtful; see the notes after them.", "structure": {"cell": {"a": 7.657, "b": 4.6, "c": 7.76, "beta": 118.53}, "sites": [["Ac", "1a", 0, 0, 0], ["Ac", "1b", 0.331, 0.5, 0.6649], ["Br", "1a", 0.0221, 0, 0.416], ["Br", "1a", 0.5833, 0, 0.6062], ["Cl", "1a", 0.3641, 0, 0.9382], ["Cl", "1b", 0.2642, 0.5, 0.2416], ["Cl", "1b", 0.7424, 0.5, 0.0154], ["Cl", "1b", 0.9809, 0.5, 0.7382]], "relaxed_in": "r²SCAN+rVV10", "starting_structure": "a guess, made by putting other elements into another crystal's structure, and relaxing or resizing it with learned potentials"}, "values": {"sites": {"Ac1": {"Vzz_1e21_V_per_m2": -10.8, "asymmetry": 0.5}, "Ac2": {"Vzz_1e21_V_per_m2": 2.74, "asymmetry": 0.16}, "Br1": {"Vzz_1e21_V_per_m2": -5.24, "asymmetry": 0.87, "isotope": "79Br", "quadrupole_coupling_size_MHz": 39.1, "highest_NQR_line_MHz": 21.9}, "Br2": {"Vzz_1e21_V_per_m2": -5.05, "asymmetry": 0.89, "isotope": "79Br", "quadrupole_coupling_size_MHz": 37.7, "highest_NQR_line_MHz": 21.2}, "Cl1": {"Vzz_1e21_V_per_m2": -3.65, "asymmetry": 0.57, "Vzz_axis": "at 60° to its shortest bond (to Ac)", "isotope": "35Cl", "quadrupole_coupling_size_MHz": 7.22, "highest_NQR_line_MHz": 3.8}, "Cl2": {"Vzz_1e21_V_per_m2": -3.94, "asymmetry": 0.28, "Vzz_axis": "along a", "isotope": "35Cl", "quadrupole_coupling_size_MHz": 7.79, "highest_NQR_line_MHz": 3.95}, "Cl3": {"Vzz_1e21_V_per_m2": -4.17, "asymmetry": 0.31, "Vzz_axis": "along c", "isotope": "35Cl", "quadrupole_coupling_size_MHz": 8.23, "highest_NQR_line_MHz": 4.18}, "Cl4": {"Vzz_1e21_V_per_m2": -3.89, "asymmetry": 0.3, "Vzz_axis": "at 66° to its shortest bond (to Ac)", "isotope": "35Cl", "quadrupole_coupling_size_MHz": 7.69, "highest_NQR_line_MHz": 3.9}}}, "ground_state": {"method": "r²SCAN+rVV10", "program": "dft", "energy_above_hull_meV_per_atom": 2, "magnetic_order": "none"}, "notes_on_the_results": {"notes": ["By Löwdin's projections, Cl2's p orbital along the axis of Vzz holds 1.84 electrons, and the two across it 1.77 each on average; Cl3's p orbital along the axis of Vzz holds 1.84 electrons, and the two across it 1.77 each on average; Cl4's p orbital along the axis of Vzz holds 1.84 electrons, and the two across it 1.76 each on average. These counts move charge from anions to cations, so they compare only between sites with like neighbours, and to about 0.03 electron. In our tests an imbalance of under 0.2 electron followed the gradient poorly.", "Where the asymmetry is near 1, Vzz's sign and axis say little."]}, "run_times": {"this_property": ["r²SCAN+rVV10 single point with electric field gradients (8 atoms, 150 k-points): 65 s on 4 vCPUs (Intel Xeon).", "r²SCAN+rVV10 single point (8 atoms, 150 k-points): 91 s on 4 vCPUs (Intel Xeon).", "Together these used 10 vCPU-minutes."]}}